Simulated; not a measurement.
{"formula": "Mg2In2Se5", "space_group": "P-3m1", "property": "point defect", "of": {"defect": "Pr on In's site"}, "method": {"name": "HSE06 supercell at one k-point, with the atoms held where r²SCAN+rVV10 left them after a search in PBEsol, and corrected for its size, with the 4f electrons of Pr held in the core, as many as Pr³⁺ has", "program": "VASP 6.6.1, with our DFT code for the band gap and the permittivities, and pydefect 0.10.1 for the correction", "known_error": "This sort of defect wasn't checked systematically, but donors' levels deeper than 0.1 eV were 0.3 eV from measured ones on average, and anion vacancies' 0.5 eV; any level at which the 4f shell of Pr gains or loses an electron is missing, and so is any charge that needs one; it binds localised holes less deeply than our study in r²SCAN, by up to 2 eV in the widest gaps."}, "notes": ["Charges from +2 to −2 were calculated, in a supercell of 63 atoms whose images lie 10.6 Å apart. There, at one mean-value k-point, away from Γ, VASP relaxed 18 defect structures with PBEsol, and then, with r²SCAN+rVV10, the best at each charge that the defect held. A relaxation stops, often at its first step in the second functional, once it is predicted to gain under 4 meV more in the first or 8 meV in the second, and that gain is counted. One that runs out of steps may have up to 50 meV left. The size correction (after Kumagai and Oba) uses a static permittivity of 9.0 to 13.5 by axis.", "An electron that might trap itself beside it wasn't sought. This Pr has no valence electron left to give once the defect's charge is 0, so at +2 the further holes are on the host's atoms. Only the nearest neighbours are listed, so longer bonds may be left out."], "caution": "Some of these results are doubtful; see the notes after them.", "structure": {"cell": {"a": 4.021, "c": 16.431}, "sites": [["Mg", "2d", "1/3", "2/3", 0.0957], ["In", "2d", "1/3", "2/3", 0.6714], ["Se", "1a", 0, 0, 0], ["Se", "2d", "1/3", "2/3", 0.404], ["Se", "2d", "1/3", "2/3", 0.8233]], "relaxed_in": "r²SCAN+rVV10", "starting_structure": "a calculated one, made by putting other elements into a structure from the Materials Project or the Crystallography Open Database and relaxing it with the learned potential PET-OMat"}, "values": {"host_band_gap_eV": 1.45, "stable_charges": [2, 0], "transition_levels": [{"charges": "+2/0", "above_valence_band_eV": 0.16, "below_conduction_band_eV": 1.29}]}, "ground_state": {"method": "r²SCAN+rVV10", "program": "our DFT code", "energy_above_hull_meV_per_atom": 11, "magnetic_order": "none"}, "notes_on_the_results": {"notes": ["VASP then ran HSE06 on three of the defect's structures and on the perfect cell, with the atoms held. Those are the states that were stable in r²SCAN or might become so, and the hybrid hasn't tested any other charge. The valence-band top is the perfect cell's highest level, moved by r²SCAN's step from its k-point to the true top, and the gap of 1.4 eV is HSE06's by our DFT code.", "As the Fermi level rises through the gap, the defect's charge goes from +2 to 0. (+2/0) lies 0.16 eV above the valence-band top and 1.29 eV below the conduction-band bottom. It takes more than one electron at once (negative U), and there the charge +1 lies 0.25 eV higher. No negative state was found to be stable in the gap.", "Counting from the valence-band top, the study from r²SCAN+rVV10's energies, in the same gap, has (+1/0) at 0.09 eV. That study's energy at a charge of +1 isn't plain r²SCAN's, whose self-interaction tends to spread a carrier. The trapped hole's energy is taken from its orbital, as calculated in the same structure without that carrier.", "At a charge of 0, it has 4 Se at 2.78 to 2.87 Å, where In had 4 Se at 2.50 to 2.63 Å, and lies 0.4 Å off the site. At a charge of +2, it has 5 Se at 2.83 to 3.42 Å, where In had 4 Se at 2.50 to 2.63 Å, and lies 1.0 Å off the site, and 2 Se atoms have moved 0.9 to 1.1 Å off their sites, and two Se have formed a bond of 2.42 Å.", "The 4f electrons of Pr are held in the core, so any band edge, level or trapping that they would bring is left out. That near the valence-band top, and at so high a charge, (+2/0) may not lie in the gap at all, given the error of the correction for the cell's size.", "The remaining notes are on the crystal's structure and ground state.", "At its size, the gap in r²SCAN+rVV10 is typically 20 to 40% too narrow, by our tests, and can be under half the real one."]}, "run_times": {"this_property": ["Our DFT code, r²SCAN single point, 2 runs (9 atoms): 5 s (72 k-points) and 7 s (225 k-points) on 4 vCPUs.", "Our DFT code, r²SCAN single point with band energies, 2 runs (9 atoms, 72 k-points): 6 s (bands at 4 k-points) and 10 s (bands at 59 k-points) on 4 vCPUs.", "Our DFT code, HSE06 single point (9 atoms, 98 k-points): 62 s on 16 vCPUs (Intel Xeon).", "Our DFT code, r²SCAN single point with band energies (9 atoms, 98 k-points, bands at 4 k-points): 7 s on 4 vCPUs (Intel Xeon 6975P-C).", "Our DFT code, r²SCAN DFPT Γ-point phonons, permittivity and Born charges with their ground state (9 atoms, 144 k-points, 288-point k-mesh for the density and further k-points of its own for the field's response): 3.3 min on 4 vCPUs (AMD EPYC 9R45).", "pydefect, finite-size charge corrections, 21 runs: 2 to 4 s each on 4 vCPUs, summing to 49 s.", "Its runs, timed or not, include those on the perfect crystal, and the semilocal search for the defect's structures."]}}